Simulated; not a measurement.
{"formula": "Mg3Ru", "space_group": "Pmmn", "property": "relaxed structure and formation energy", "method": {"name": "r²SCAN", "program": "dft", "known_error": "On alloys and other crystals with few anions or none in our tests, it missed measured formation enthalpies by 0.05 eV per atom and volumes by 1.5% on average. Its competing phases and elements may have used any of our builds. Put on one zero, their energies agreed within 0.13 meV per atom in nine of ten, but about one magnetic run in fifty ended in another state."}, "notes": ["A learned potential took the relaxation's first steps, and DFT finished it. No distortion of lower symmetry was looked for, except any that an order of spins or orbitals brings, so the crystal may be unstable against one.", "The hull is built from a list of measured and predicted phases of these elements, in the same method. Most of those were relaxed by a learned potential and then loosely by DFT, which in a few left the potential's cell as it was.", "In our tests the cohesive energies of 22 transition metals missed by 0.4 eV per atom on average, and a compound carries its elements' errors in proportion.", "The states at the Fermi level are averaged over about 0.1 eV.", "A label such as Mg1 counts that element's sites, in the structure's order.", "The formation energy is relative to hcp Mg and hcp Ru."], "structure": {"origin_choice": 2, "cell": {"a": 4.645, "b": 5.686, "c": 5.208}, "sites": [["Mg", "2a", 0.25, 0.25, 0.1313], ["Mg", "4e", 0.25, 0.5008, 0.6614], ["Ru", "2b", 0.25, 0.75, 0.1591]], "relaxed_in": "r²SCAN", "before_relaxation": {"source": "a calculated one from the Open Quantum Materials Database", "space_group": "Pmmn", "origin_choice": 2, "cell": {"a": 4.675, "b": 5.746, "c": 5.183}, "sites": [["Mg", "2a", 0.25, 0.25, 0.1331], ["Mg", "4e", 0.25, 0.5008, 0.6637], ["Ru", "2b", 0.25, 0.75, 0.1658]]}}, "values": {"formation_energy_eV_per_atom": 0.0, "energy_above_hull_meV_per_atom": 86, "cohesive_energy_eV_per_atom": 2.86, "band_gap_eV": 0.0, "states_at_fermi_level_per_eV_per_atom": 0.35, "unenhanced_sommerfeld_coefficient_mJ_per_K2_per_mol_of_atoms": 0.82, "density_g_per_cm3": 4.2, "volume_Å3_per_atom": 17.2, "magnetic_order": "none", "dimensions_of_bonding": 3, "is_polar": false, "nearest_neighbours_Å": {"Mg–Ru": 2.77, "Mg–Mg": 2.83}, "neighbours": {"Mg1": "4 Ru (2 at 2.77 and 2 at 2.85 Å) and 8 Mg (2 at 2.83, 4 at 2.93 and 2 at 3.11 Å) [anticuboctahedron]", "Mg2": "8 Mg at 2.83 to 3.11 Å and 4 Ru (2 at 2.88, 1 at 2.95 and 1 at 2.98 Å) [anticuboctahedron]", "Ru": "12 Mg at 2.77 to 2.98 Å [anticuboctahedron]"}, "lowest_mixture_of_other_formulas": [{"formula": "Mg3Ru2", "space_group": "P4_132", "share_of_atoms": 0.625, "formation_energy_eV_per_atom": -0.138, "structure_is_from": "the Materials Project"}, {"formula": "Mg", "share_of_atoms": 0.375}], "energy_above_that_mixture_meV_per_atom": 86}, "notes_on_the_results": {"notes": ["Another structure of this formula, one built by analogy with a form of RuZn₃, in space group I4/mmm, lies 9 meV per atom above the crystal.", "No lower state came from starting with parallel or opposed spins."]}, "run_times": {"relaxation_and_ground_state": ["The learned potential PET-MAD, first guess at the structure, which DFT may not use (8 atoms): 12 s on 4 vCPUs (Intel Xeon).", "r²SCAN single point, 8 runs (8 atoms): from 7 s (240 k-points, light settings) to 21 s (240 k-points, spin-polarised, light settings) on 4 vCPUs (AMD EPYC), summing to 1.7 min.", "r²SCAN single point, 4 runs (16 atoms, spin-polarised, light settings): from 7 s (120 k-points) to 10 s (5×5×5 k-mesh) on 16 vCPUs (AMD EPYC), summing to 32 s.", "r²SCAN relaxation (8 atoms, 300 k-points, 5 steps): 8 s on 16 vCPUs (AMD EPYC).", "r²SCAN single point with band energies (8 atoms, 300 k-points, bands at 270 k-points): 7 s on 16 vCPUs (AMD EPYC).", "Together these used 20 vCPU-minutes."]}}